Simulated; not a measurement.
{"material": "amorphous B₅₃Ca₂₀Si₁₈Al₉ oxide", "nominal_atomic_percent": {"Al": 3.61, "B": 21.29, "Ca": 8.03, "O": 59.84, "Si": 7.23}, "how_its_cells_were_made": "The learned potential PET-MAD-S 1.6 cooled 6 melts of about 100 atoms (starting temperature 3000 to 4000 K) at 84 to 110 K/ps, with its pressure corrected to DFT's, to 45% of their starting temperature, and then to 300 K in a few ps. VASP, in r²SCAN+rVV10 without spin, then relaxed each glass's atoms and volume at 0 K. Springs kept the hot anions from pairing. So fast a quench leaves more disorder than a real glass has, and the composition may really crystallise or unmix.", "cell": "Number 1 of 6. One cell's values scatter about the glass's.", "atoms_in_the_cell": {"Al": 4, "B": 22, "Ca": 8, "O": 61, "Si": 7}, "structure": {"method": "A learned potential's quench, last relaxed in r²SCAN+rVV10 by our DFT code.", "cubic_cell_side_angstrom": 10.723, "positions_angstrom": {"Al": [[2.6, 8.42, 0.15], [7.16, 10.34, 10.52], [0.81, 5.15, 0.51], [7.31, 5.97, 4.35]], "B": [[9.18, 6.55, 10.72], [1.46, 10.16, 4.81], [6.83, 2.4, 3.03], [10.12, 9.93, 7.98], [3.35, 8.45, 5.4], [10.53, 1.98, 1.02], [2.3, 3.77, 5.44], [9.31, 8.85, 1.18], [0.71, 8.58, 2.29], [9.38, 1.57, 7.1], [10.58, 8.65, 5.9], [0.27, 6.89, 4.25], [7.14, 4.69, 1.87], [8.34, 7.45, 6.36], [4.71, 7.7, 1.57], [2.7, 1.24, 5.26], [7.91, 8.71, 8.46], [1.76, 6.78, 9.42], [10.39, 4.65, 3.22], [0.59, 0.96, 2.97], [6.87, 5.91, 10.3], [9.31, 2.33, 3.11]], "Ca": [[4.98, 8.06, 8.56], [6.57, 1.33, 7.8], [8.13, 3.02, 10.41], [2.23, 6.26, 6.67], [3.44, 10.61, 2.26], [9.73, 4.21, 6.07], [8.63, 10.69, 4.91], [2.35, 10.05, 7.96]], "O": [[4.01, 7.4, 4.73], [1.58, 0.24, 3.54], [6.82, 3.36, 2.07], [5.64, 1.88, 3.47], [10.2, 1.31, 3.65], [7.7, 1.04, 9.73], [7.98, 1.86, 3.49], [3.5, 8.45, 6.74], [2.42, 2.51, 4.94], [9.37, 0.19, 7.12], [5.79, 5.94, 9.42], [0.52, 7.35, 5.53], [8.18, 9.53, 0.96], [6.61, 7.58, 4.24], [1.89, 8.87, 1.7], [3.84, 1.91, 10.68], [3.91, 0.69, 4.84], [9.69, 7.61, 0.68], [4.56, 0.22, 8.58], [10.28, 2.33, 7.86], [9.84, 5.37, 10.59], [9.4, 2.4, 1.65], [1.83, 0.41, 5.92], [6.83, 9.16, 9.18], [7.75, 5.53, 2.71], [6.86, 4.95, 0.53], [2.51, 9.17, 4.63], [6.07, 4.8, 4.67], [4.82, 8.78, 2.52], [4.99, 6.56, 2.29], [0.41, 4.67, 2.13], [5.15, 5.11, 7.14], [8.52, 2.23, 6.33], [9.1, 8.43, 5.78], [9.62, 3.61, 3.72], [0.31, 0.01, 8.88], [9.15, 9.18, 8.74], [1.32, 5.87, 8.59], [3.93, 3.96, 9.06], [0.27, 9.05, 7.22], [1.65, 6.7, 0.11], [3.46, 4.57, 5.35], [4.3, 7.83, 0.32], [5.52, 10.69, 0.42], [6.44, 0.34, 5.62], [5.24, 2.67, 6.01], [0.84, 1.38, 1.67], [7.93, 6.72, 10.12], [10.29, 9.35, 2.04], [2.47, 7.96, 9.12], [1.23, 4.31, 5.97], [7.58, 7.78, 7.47], [1.94, 3.89, 0.08], [8.27, 6.16, 5.84], [0.14, 9.67, 4.93], [10.49, 2.18, 10.39], [10.38, 5.66, 4.19], [6.58, 3.48, 8.75], [3.02, 10.17, 10.55], [1.99, 2.07, 8.89], [0.62, 7.51, 3.12]], "Si": [[4.3, 0.39, 10.16], [5.16, 7.56, 3.62], [0.44, 1.62, 9.02], [5.02, 4.28, 5.73], [5.39, 4.51, 8.64], [5.4, 1.35, 5.0], [2.91, 3.02, 9.92]]}}, "density": {"method": "The volume that VASP's r²SCAN+rVV10 gave after the learned potential's quench.", "known_error": "It was 4% from the measured density (root mean square) in 45 oxide glasses and dense films.", "g_per_cm3": 2.48}, "thermal_conductivity": {"method": "Calculated by the harmonic theory of Allen and Feldman, in r²SCAN+rVV10 without spin, by our plane-wave PAW DFT code. That relaxed the cell's atoms again at its volume, to 0.003 eV/Å, and found its force constants by perturbation theory, at 500 eV and Γ. They were interpolated to 4×4×4 wavevectors, with the long-ranged forces of the Born charges. A mode's diffusivity sums its couplings to the others by the heat flux, and we gave that sum's delta function a Gaussian's standard deviation of 1.6 meV, which is four spacings of the lower half of the modes. The modes have Bose–Einstein statistics, and the structure is frozen at every temperature. Anharmonicity, the long free paths of sound waves, any electrons' heat and a film's interfaces are left out.", "known_error": "It usually reads low, and it failed its check on films. For about 55 bulk oxide glasses at room temperature, it gave a median 0.8 of the measured value, and 0.65 to 1.1 for eight in ten. About a quarter of those were measured as diffusivities, which we multiplied by our own heat capacities. For 19 oxide and nitride films the median was 0.8 too, but that range was 0.5 to 1.6, and it predicted the changes between one laboratory's films no better than assuming none. In–Zn and In–Ga–Zn oxides read 0.45 to 0.75, and no oxide of Hf or Zr could be checked. Other temperatures are nearly unchecked, and the cold values can be much lower still, as Si₃N₄'s was at 100 K.", "cautions": ["Some of these results are doubtful; see the notes after them."], "at_300_k_w_per_m_k": 0.762, "along_x_y_and_z_at_300_k_w_per_m_k": [0.791, 0.773, 0.721], "by_temperature_w_per_m_k": {"100 K": 0.402, "150 K": 0.539, "200 K": 0.635, "250 K": 0.707, "300 K": 0.762, "400 K": 0.84, "500 K": 0.892, "600 K": 0.927}, "notes_on_the_results": {"cautions": ["In this cell, some interpolated modes away from Γ are imaginary, and are left out."]}}, "dielectric_response": {"method": "Perturbation theory in r²SCAN+rVV10 by our DFT code, on a shifted 2×2×2 mesh, with the ions' part from the harmonic modes at Γ. One soft mode can dominate that part in a cell.", "known_error": "These weren't themselves checked against measurements. In 356 oxide cells both constants were a median 2% above those of a method in VASP, whose static constant erred by about 25% against measured oxides. That one was 1.6 to 1.8 times too high for five of nine films with much La or Zr, and only 0.4 to 0.6 of the four highest measured constants, those of Nb₂O₅, SrTa₂O₆, LaLuO₃ and a bismuth borate.", "electronic_dielectric_constant": 2.48, "static_dielectric_constant": 6.29, "mean_born_charges_e": {"Al": 2.76, "B": 2.23, "Ca": 2.39, "O": -1.66, "Si": 3.1}}, "run_times": ["r²SCAN+rVV10 relaxation, perturbation theory with a field and Allen–Feldman sums in our DFT code (102 atoms): 392 s on 16 vCPUs (AMD EPYC)."]}